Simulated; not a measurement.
{"formula": "BaIn(BO3)F2", "space_group": "P6_3/m", "property": "effective masses", "method": {"name": "r²SCAN without spin–orbit coupling or phonons, as the bare bands' conductivity masses, averaged over each edge's carriers at 300 K", "program": "The DFT code and BoltzTraP2 26.3.1", "known_error": "We have no test on bands as narrow as its holes', whose masses depend strongly on the functional, and whose real carriers often hop as small polarons, while in our tests the electrons' masses of 12 semiconductors were 8% off HSE06's."}, "notes": ["A carrier's mass is the harmonic mean over directions.", "The distance to the next band is the least at one k-point, among the states within 0.1 eV of the edge.", "Values are capped at 50 mₑ. A heavier mass is only rough, and the interpolation's noise can make it far too light.", "The remaining notes are on the crystal's structure and ground state.", "The gap in r²SCAN is typically 20 to 30% too narrow, by our tests."], "values": {"electron_mass_mₑ": 0.52, "electron_masses_by_direction_mₑ": {"in the ab plane": 0.5, "along c": 0.59}, "electron_density_of_states_mass_mₑ": 0.52, "effective_density_of_conduction_states_at_300_K_per_cm3": 9.3e+18, "conduction_bottom_at": "Γ", "distance_to_the_next_conduction_band_eV": 0.86, "hole_mass_mₑ": 5.7, "hole_masses_by_direction_mₑ": {"in the ab plane": 3.9, "along c": "over 50"}, "hole_density_of_states_mass_mₑ": 18, "effective_density_of_valence_states_at_300_K_per_cm3": 1.9e+21, "valence_top_at": "M", "distance_to_the_next_valence_band_eV": 0.0}, "structure": {"cell": {"a": 5.022, "c": 9.76}, "sites": [["Ba", "2b", 0, 0, 0], ["In", "2c", "1/3", "2/3", 0.25], ["B", "2d", "2/3", "1/3", 0.25], ["O", "6h", 0.3673, 0.0962, 0.25], ["F", "4f", "1/3", "2/3", 0.0336]], "relaxed_in": "r²SCAN", "starting_structure": "a calculated one from the Open Quantum Materials Database"}, "ground_state": {"method": "r²SCAN", "program": "dft", "energy_above_hull_meV_per_atom": 66, "magnetic_order": "none"}, "notes_on_the_results": {"notes": ["Holes, whose edge lies at M: 3.93 mₑ in the ab plane and 52 along c, with a harmonic mean of 5.68. Their density-of-states mass, with all bands and valleys, is 18.0 mₑ. At the edge's own wavevector, the next band lies 0.06 eV lower. Among the states within 0.1 eV of the edge, that vertical distance falls to zero."]}, "run_times": {"this_property": ["r²SCAN single point with band energies, 2 runs (16 atoms, 75 k-points): 13 s (bands at 36 k-points) and 14 s (bands at 27 k-points) on 4 vCPUs (AMD EPYC).", "r²SCAN single point with band energies, 3 runs (16 atoms, 75 k-points): from 12 s (bands at 320 k-points) to 14 s (bands at 169 k-points) on 16 vCPUs (AMD EPYC), summing to 39 s.", "BoltzTraP2, band interpolation and Boltzmann transport (16 atoms, 4 bands, 192 irreducible k-points): 6 s on 4 vCPUs (AMD EPYC).", "Together these used 13 vCPU-minutes."]}}